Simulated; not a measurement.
{"formula": "Ba5(BO3)3F", "space_group": "Pnma", "property": "relaxed structure and ground state", "method": {"name": "BEEF-vdW", "program": "VASP 6.6.1", "in_general": "The crystal is relaxed with density functional theory in VASP, a plane-wave PAW code, using BEEF-vdW, a nonlocal van der Waals functional that was trained on molecules, solids and surfaces, with spin. DFT starts from a learned potential's guess (PET-MAD or PET-OMat) where that lies near the starting structure, and from the starting structure too where the guess goes far. A few collinear magnetic orders are tried wherever a moment survives, and the relaxation keeps the starting symmetry unless such an order lowers it. All this is at 0 K, for perfectly ordered crystals, without zero-point energy, spin–orbit coupling or a Hubbard U. VASP gives the energies, forces and stresses, and our own optimiser moves the atoms and the cell, with the stress corrected for the finite cutoff."}, "structure": {"cell": {"a": 7.736, "b": 15.119, "c": 10.41}, "sites": [["Ba", "4c", 0.2135, 0.25, 0.0199], ["Ba", "8d", 0.024, 0.6105, 0.2539], ["Ba", "8d", 0.2523, 0.1187, 0.3751], ["B", "4c", 0.2235, 0.25, 0.6145], ["B", "8d", 0.1998, 0.0408, 0.0612], ["O", "4c", 0.0707, 0.25, 0.5451], ["O", "4c", 0.2208, 0.25, 0.7489], ["O", "4c", 0.3818, 0.25, 0.5515], ["O", "8d", 0.0967, 0.0901, 0.1443], ["O", "8d", 0.2241, 0.0373, 0.6051], ["O", "8d", 0.2262, 0.0683, 0.9345], ["F", "4c", 0.3869, 0.25, 0.2362]], "relaxed_in": "BEEF-vdW", "starting_structure": "a measured one from the Crystallography Open Database", "before_relaxation": {"space_group": "Pnma", "cell": {"a": 7.608, "b": 14.83, "c": 10.287}, "sites": [["Ba", "4c", 0.2123, 0.25, 0.0207], ["Ba", "8d", 0.0262, 0.6101, 0.2517], ["Ba", "8d", 0.2441, 0.1195, 0.3737], ["B", "4c", 0.2194, 0.25, 0.6147], ["B", "8d", 0.1996, 0.0407, 0.0597], ["O", "4c", 0.0654, 0.25, 0.5461], ["O", "4c", 0.2187, 0.25, 0.7494], ["O", "4c", 0.3794, 0.25, 0.5507], ["O", "8d", 0.0919, 0.0884, 0.1428], ["O", "8d", 0.2193, 0.0373, 0.6052], ["O", "8d", 0.2265, 0.0685, 0.9336], ["F", "4c", 0.3984, 0.25, 0.2351]]}}, "values": {"volume_Å3_per_atom": 16.91, "density_g_per_cm3": 4.81, "formation_energy_eV_per_atom": -2.972, "band_gap_eV": 4.11, "least_direct_gap_eV": 4.11, "magnetic_order": "none"}, "measured": ["Measured at an unlisted temperature: a = 7.608 Å, b = 14.830 Å and c = 10.287 Å (Rashchenko et al., Journal of Applied Crystallography, 2013; COD 2300387). The relaxed volume is 4.9% larger. In the measured cell, the relaxed fractional coordinates put every atom within 0.09 Å of its measured place."], "notes_on_the_results": {"notes": ["Relaxed Ba₅(BO₃)₃F: space group Pnma, 72 atoms in the primitive cell, 16.91 Å³ per atom, 4.81 g/cm³", "Neighbours: Ba1 has 1 F at 2.62 Å and 7 O at 2.67 to 2.89 Å. Ba2 has 9 O at 2.66 to 3.29 Å. Ba3 has 1 F at 2.67 Å and 6 O at 2.70 to 3.01 Å [1 more O at 3.67 Å]. B1 and B2 have 3 O at 1.39 to 1.40 Å. O1, O2 and O3 have 1 B at 1.39 to 1.40 Å and 5 Ba at 2.67 to 3.07 Å. O4 has 1 B at 1.39 Å and 4 Ba (3 at 2.71 to 2.89 and 1 at 3.29 Å). O5 has 1 B at 1.39 Å and 3 Ba (1 at 2.66, 1 at 2.70 and 1 at 2.72 Å). O6 has 1 B at 1.40 Å and 4 Ba at 2.77 to 2.90 Å. F has 3 Ba (1 at 2.62 and 2 at 2.67 Å). The shortest Ba–B distance is 3.12 Å and Ba–Ba 3.87 Å.", "Formation energy: −2.972 eV per atom, from bcc Ba (space group Im-3m), α-rhombohedral B (space group R-3m), O₂ molecules and F₂ molecules.", "Magnetism: no moments survive from a start with parallel spins.", "Band gap (BEEF-vdW): 4.11 eV, direct, at Γ."]}, "run_times": {"this_calculation": ["The learned potential PET-MAD, first guess at the structure, which DFT may not use (72 atoms): 19 s on 4 vCPUs (AMD EPYC).", "VASP, BEEF-vdW single point, 2 runs (72 atoms): 9.0 min (4 k-points, spin-polarised, light settings) and 24 min (16 k-points) on 32 vCPUs (Intel Xeon).", "The learned potential PET-OMat, finite-difference Hessian to precondition DFT's relaxation (72 atoms): 18 s on 4 vCPUs (AMD EPYC).", "VASP, BEEF-vdW relaxation (72 atoms, 4 k-points, 4 steps): 37 min on 32 vCPUs (Intel Xeon).", "VASP, BEEF-vdW single point with band energies (72 atoms, 12 k-points, bands at 32 k-points): 79 min on 32 vCPUs (AMD EPYC).", "Together these used 80 vCPU-hours."]}}